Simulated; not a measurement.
{"formula": "LaBi2O4Cl", "space_group": "P4/mmm", "property": "electric field gradients and quadrupole couplings", "method": {"name": "r²SCAN", "program": "dft", "known_error": "In our tests on 74 crystals, 83 quadrupole couplings of various elements lay typically 10% from the measured ones, and within 25% four times in five, though small ones can be far off."}, "notes": ["The gradients are for atoms at rest. Vzz is the tensor's principal value of largest size. A coupling is the size of eQVzz/h, for the isotope's tabulated quadrupole moment Q (Stone, IAEA, INDC(NDS)-0833, 2021, and for Bi arXiv:2503.19488). The gradients are calculated with harder PAW data than usual, which can change the gradients at elements other than Bi by about a tenth.", "Spin–orbit coupling is left out, which can move the gradients at and beside Bi. In our tests it moved some heavy elements' by next to nothing, and Bi's in Bi₂Se₃ by over half.", "The remaining notes are on the crystal's structure and ground state.", "The gap in r²SCAN is typically 20 to 30% too narrow, by our tests.", "With spin–orbit coupling a gap in r²SCAN is usually too narrow, so it needn't be nearer the real one than the gap without."], "caution": "Some of these results are doubtful; see the notes after them.", "values": {"sites": {"La": {"Vzz_1e21_V_per_m2": -13.2, "asymmetry": 0.0, "isotope": "139La", "quadrupole_coupling_size_MHz": 65.5, "highest_NQR_line_MHz": 14.0}, "Bi": {"Vzz_1e21_V_per_m2": -19.9, "asymmetry": 0.0, "Vzz_axis": "along c", "isotope": "209Bi", "quadrupole_coupling_size_MHz": 203, "highest_NQR_line_MHz": 33.8}, "O": {"Vzz_1e21_V_per_m2": 7.88, "asymmetry": 0.87, "isotope": "17O", "quadrupole_coupling_size_MHz": 4.88, "highest_NQR_line_MHz": 1.32}, "Cl": {"Vzz_1e21_V_per_m2": -0.79, "asymmetry": 0.0, "isotope": "35Cl", "quadrupole_coupling_size_MHz": 1.56, "highest_NQR_line_MHz": 0.778}}}, "structure": {"cell": {"a": 3.953, "c": 9.157}, "sites": [["La", "1a", 0, 0, 0], ["Bi", "2h", 0.5, 0.5, 0.2828], ["O", "4i", 0, 0.5, 0.1662], ["Cl", "1b", 0, 0, 0.5]], "relaxed_in": "r²SCAN", "starting_structure": "a calculated one from the Materials Project"}, "ground_state": {"method": "r²SCAN", "program": "dft", "energy_above_hull_meV_per_atom": 0, "magnetic_order": "none"}, "notes_on_the_results": {"notes": ["By Löwdin's projections, Bi's p orbital along the axis of Vzz holds 0.66 electrons, and the two across it 0.53 each on average. These counts move charge from anions to cations, so they compare only between sites with like neighbours, and to about 0.03 electron. In our tests an imbalance of under 0.2 electron followed the gradient poorly.", "Where the asymmetry is near 1, Vzz's sign and axis say little."]}, "run_times": {"this_property": ["r²SCAN single point with electric field gradients (8 atoms, 256 k-points, 800 eV cutoff): 12 s on 4 vCPUs (AMD EPYC).", "r²SCAN single point (8 atoms, 256 k-points): 6 s on 4 vCPUs (AMD EPYC).", "Together these used 72 vCPU-seconds."]}}